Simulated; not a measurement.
{"formula": "SnO2", "space_group": "P4_2/mnm", "property": "point defect", "of": {"defect": "Ta on Sn's site"}, "method": {"name": "r²SCAN supercell at one k-point, searched from several starting structures in PBEsol, corrected for its size, and set against HSE06's band edges, with the energies of the states that are stable or nearly so from a larger supercell of 144 atoms", "program": "VASP 6.6.1, with our DFT code for the band edges and the permittivity, and pydefect 0.10.1 for the correction", "known_error": "Twenty donors' levels were 0.15 eV from measured ones on average, but the seven deeper than 0.1 eV were 0.4 off and the worst 1.4; formation energies were 0.5 eV off for Schottky and Frenkel pairs, nearly all in halides, and a like calculation of neutral oxygen vacancies was 0.8 eV off; those tests had no larger supercell."}, "notes": ["Charges from +1 to −1 were calculated, in a supercell of 72 atoms whose images lie 9.5 Å apart. There, at one mean-value k-point, away from Γ, VASP relaxed ten defect structures with PBEsol, and then, with r²SCAN, the best at each charge that the defect held. A relaxation stops, often at its first step in the second functional, once it is predicted to gain under 4 meV more in the first or 8 meV in the second, and that gain is counted. One that runs out of steps may have up to 50 meV left. The size correction (after Kumagai and Oba) uses a static permittivity of 9.6 to 11.9 by axis.", "Spin–orbit coupling is left out, though it is strong in the 5d shell of Ta, so any level or spin that involves that shell is less sure.", "The remaining notes are on the crystal's structure and ground state.", "The gap of an oxide of Zn, Cd, In or tetravalent Sn in r²SCAN is often half the real one."], "caution": "Some of these results are doubtful; see the notes after them.", "values": {"host_band_gap_eV": 2.84, "stable_charges": [1, 0], "further_charges_may_be_stable": true, "transition_levels": [{"charges": "+1/0", "above_valence_band_eV": 2.81, "below_conduction_band_eV": 0.02, "kind": "shallow donor"}], "formation_energy_with_fermi_level_at_valence_band_top_eV": {"+1": -2.73, "0": 0.09}, "formation_energy_with_fermi_level_in_mid_gap_eV": -1.31, "growth_for_these_energies": {"favours_the_defect": "most", "chemical_potentials_from_elements_at_0_K_eV": {"Ta": -3.93, "Sn": 0.0}, "in_equilibrium_with": ["solid SnTa₂O₆ from the Materials Project"]}}, "structure": {"cell": {"a": 4.76, "c": 3.201}, "sites": [["Sn", "2a", 0, 0, 0], ["O", "4f", 0.3059, 0.3059, 0]], "relaxed_in": "r²SCAN", "starting_structure": "a measured one from the Crystallography Open Database"}, "ground_state": {"method": "r²SCAN", "program": "our DFT code", "energy_above_hull_meV_per_atom": 0, "magnetic_order": "none"}, "notes_on_the_results": {"notes": ["Aligned by the mean electrostatic potential, HSE06's valence-band top lies 0.90 eV below r²SCAN's, and its conduction-band bottom 0.15 eV above r²SCAN's, whose gap is 1.80 eV with the supercell's settings. These values leave out spin–orbit coupling, which hardly changes the ground state's gap. Unless it is said below, a deep level stays put while those edges move, so its depth changes by that edge's shift.", "With r²SCAN, VASP also relaxed the states that are stable or nearly so in a larger supercell, of 144 atoms whose images lie 13.5 Å apart, and corrected them likewise. That changed their energies by +0.03 eV at +1. The results include those changes, while the structures and any other state's energy are the first cell's. Counting from the valence-band top, the first cell alone gave (+1/0) shallow, about 0.025 eV from the conduction-band bottom by a hydrogen-like model.", "The level (+1/0) is shallow: no deeper state of its electron was found by a search that began in PBEsol, and a hydrogen-like model with a calculated band mass of 0.22 free-electron masses binds it by roughly 0.025 eV.", "At a charge of +1, it has 6 O at 2.00 Å, where Sn had 6 O at 2.06 Å.", "Where Ta has a partly filled d or f shell, its levels are less sure, since r²SCAN misplaces such a shell. At a charge of −1 the extra electrons spread widely from each of the search's usual starting structures that settled in PBEsol, whose conduction band lies too low. So four distorted starting structures were relaxed again at a k-point where that band lies 1.65 eV higher. None gave a settled structure with those electrons localised in the gap. A DX centre isn't ruled out.", "O₂ is taken as no richer than at 1000 K and 1 bar, and all else is at 0 K. With the Fermi level less than 2.73 eV above the valence-band top its energy is below zero, so it would form until it had pushed the Fermi level back.", "Only the nearest neighbours are listed, so longer bonds may be left out. HSE06 often makes so wide a gap too narrow, by a few tenths of an eV or, in the widest, by over 2 eV, so levels may lie further from one edge or both than is given, and one just inside the true gap may be missed. The edges' error also passes into the formation energies of charged states, and of those with a shallow or localised carrier.", "The functionals r²SCAN, HSE06 and DD-RSH-CAM agree that this defect can turn positive (a donor level), and that it is stable at a charge of +1 and 0. A level counts here however deep it is, and needn't dope the crystal. Further charges may be stable in each. The one level that can be compared is (+1/0): r²SCAN, HSE06 and DD-RSH-CAM make it shallow by the same hydrogen-like model, and differ by under 1% of the gap. These results aren't independent: each hybrid starts from r²SCAN's structures and spins and tries no other charge, and r²SCAN takes HSE06's band edges.", "Across a series of dopants on Sn's site in this crystal, r²SCAN, HSE06 and DD-RSH-CAM only partly agree on the trend of the levels that all three give as values. Among 12 dopants, 15 pairs of those levels have the same charges and lie at least 5% of the gap apart in some functional, and all three put 10 of these pairs in the same order. That leaves out any level that one of them doesn't settle, on which they may agree less. On whether a dopant can turn positive, negative, both or neither anywhere in the gap, they agree for 8 of the 12 whose stable charges all three give."]}, "run_times": {"this_property": ["Our DFT code, r²SCAN single point (6 atoms, 175 k-points): 2 s on 4 vCPUs (AMD EPYC).", "Our DFT code, HSE06 single point (6 atoms, 175 k-points): 9 s on 16 vCPUs (AMD EPYC).", "Our DFT code, r²SCAN single point with band energies (6 atoms, 250 k-points, bands at 4 k-points): 5 s on 4 vCPUs (AMD EPYC).", "Our DFT code, r²SCAN DFPT Γ-point phonons, permittivity and Born charges with their ground state (6 atoms, 192 k-points, further k-points of its own for the field's response): 4 s on one H100 GPU.", "pydefect, finite-size charge corrections, 12 runs: 2 to 3 s each on 4 vCPUs (AMD EPYC), summing to 29 s.", "Its runs, timed or not, include those on the perfect crystal, and any on an element, but not those behind its hull of competing phases."]}}